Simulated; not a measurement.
{"formula": "Cd4BeSe5", "space_group": "I-4", "property": "large polarons", "method": {"name": "r²SCAN+rVV10, by Fröhlich's model and Feynman's solution of it, from the band masses, the Born charges and the vibrations at Γ, with the response to a field in r²SCAN", "program": "dft", "known_error": "In our tests on six simple semiconductors and halides, the electrons' coupling lay within 20% of the value that follows from measurements in five (listed by Devreese, arXiv:cond-mat/0004497) and was half of it in CuCl (whose measured phonon we took from memory), and holes, edges of d or f bands and compounds of Pb, Bi or Po weren't tested."}, "notes": ["Spin–orbit coupling is left out. Where an edge is made of the levels of Se, other than s levels, it can change that carrier's mass severalfold, and the other values change with the mass.", "Masses are in electron masses, at the polar phonons' energy from each band edge, and α is the Fröhlich coupling. The model leaves out short-range forces, which can trap a carrier whatever its α.", "The remaining notes are on the crystal's structure and ground state.", "The gap in r²SCAN+rVV10 is typically 20 to 30% too narrow, by our tests."], "caution": "Some of these results are doubtful; see the notes after them.", "values": {"electron_frohlich_coupling": 0.441, "electron_polaron_binding_meV": 12, "electron_polaron_mass_m_e": 0.14, "hole_frohlich_coupling": 1.05, "hole_polaron_binding_meV": 29, "hole_polaron_mass_m_e": 0.93, "mean_longitudinal_polar_phonon_meV": 27}, "structure": {"cell": {"a": 9.291, "c": 5.929}, "sites": [["Cd", "8g", 0.1036, 0.2903, 0.4995], ["Be", "2a", 0, 0, 0], ["Se", "2c", 0, 0.5, 0.25], ["Se", "8g", 0.085, 0.8198, 0.7844]], "relaxed_in": "r²SCAN+rVV10", "starting_structure": "a calculated one, made by putting other elements into a structure from the Materials Project or the Crystallography Open Database and relaxing it with the learned potential PET-OMat"}, "ground_state": {"method": "r²SCAN+rVV10", "program": "dft", "energy_above_hull_meV_per_atom": 15, "magnetic_order": "none"}, "notes_on_the_results": {"notes": ["ε∞ is 6.37 and ε₀ is 9.75, and 1/ε∞ − 1/ε₀, as a mean over directions, is 0.0545. The longitudinal polar modes that screen most lie between 20 and 57 meV.", "Electrons, at Γ: the conductivity mass is 0.13, and α uses ⟨√m⟩² = 0.13. Summed over the polar modes, α is 0.44, and with a mean phonon of 27 meV the length √(ħ/2mω) is 33.3 Å. The polaron is bound by 12.1 meV, and its mass is 0.14.", "Holes, at Γ: the conductivity mass is 0.76, and α uses ⟨√m⟩² = 0.71, over 3 bands. Summed over the polar modes, α is 1.05, and with a mean phonon of 27 meV the length √(ħ/2mω) is 14.0 Å. The polaron is bound by 29.0 meV, and its mass is 0.93. By direction and band, the masses run from about 0.13 to 4.0 or more, so one mass stands for them only roughly. The band is no ellipsoid, and by a rough estimate its warping could change the polaron's mass by a tenth to a fifth.", "Each band within 0.12 eV of an edge is calculated out to 0.4 Å⁻¹ from it, and interpolated smoothly between the calculated directions. The conductivity mass is from the carriers' mean squared speed in those bands, by Boltzmann's weights. Their kT is set to two fifths of the phonons' energy, so that a parabolic band's current would be carried at that energy.", "For the coupling and the range of masses, a band is taken as a parabola in each direction, which understates α and the polaron's mass where it flattens further out. Where it doesn't reach the phonons' energy, the parabola is fitted where it comes nearest to that, and is rough. In the coupling, a split-off band counts by its Boltzmann factor at 300 K, or is left out if it's over 0.04 eV away and flat in some direction. A polaron's mass is the conductivity mass times the factor that Feynman's whole solution gives for the ellipsoid that best fits its band.", "With so narrow a calculated gap, ε∞ and a light band's mass can be far off, and the polarons' values with them."]}, "run_times": {"this_property": ["r²SCAN+rVV10 finite-difference Γ-point phonons with their ground state (10 atoms, 96 k-points): 97 s on 16 vCPUs (AMD EPYC).", "r²SCAN DFPT permittivity and Born charges with their ground state (10 atoms, 96 k-points, 8×8×8 k-mesh for the density and further k-points of its own for the field's response): 92 s on 16 vCPUs (AMD EPYC).", "r²SCAN+rVV10 single point with band energies, 2 runs (10 atoms, 32 k-points): 14 s (bands at 49 k-points) and 88 s (bands at 169 k-points) on 4 vCPUs.", "Together these used 57 vCPU-minutes."]}}